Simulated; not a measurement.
{"property": "formation energy and charge levels of a defect in a 2D semiconductor or insulator", "host": "monolayer WS₂ (2H) under 2% biaxial tension", "formula": "WS2", "defect": "Fe on a site of W", "symbol": "Fe_W", "series": ["Atoms on a site of W, in monolayer WS₂ under 2% biaxial tension, with what is put in changing", "Fe_W in monolayer WS₂, with the biaxial strain changing"], "method": "Plane-wave PAW DFT in our DFT code, on a free-standing monolayer that repeats only in its plane, with no symmetry and no vibrations. r²SCAN+rVV10 made 74 rough relaxations in a cell of 48 sites at one k-point, from different sites, remade bonds, random moves and net spins, and from the lowest neutral shapes among 120 relaxations in a learned potential. The search had no starts from the learned potential PET-MAD. In 3,051 other cases its starts gave a neutral form over 0.1 eV (4% of a typical gap) below the other first starts' in 1.0%, and such a form of another defect in 2.4%. That test covered only neutral states. r²SCAN+rVV10 relaxed the lowest few at each charge in the main cell of 108 sites at Γ, and HSE06, which has no dispersion here, relaxed the lowest few of those, and each charge's shape at the next. r²SCAN+rVV10 also tried HSE06's lowest. rev-vdW-DF2 relaxed only r²SCAN+rVV10's lowest, or failing that HSE06's. Each of these three functionals has its own lattice, which is strained and held. Forces were brought under 0.025 eV/Å. The charges from −2 to +2 were tried. The screened hybrid is a single point on HSE06's structure. It is r²SCAN with a share of exact exchange that follows the sheet's calculated screening, from 6% at short range to 100% at long range. Spin–orbit coupling is only in the values that name it, which are single points with any moment along the normal. Each listed charge's lowest state in the main cell was tested by our DFT code's search for lower electronic states. A charged cell is corrected to a lone defect by our own form of the dielectric-slab correction (after Komsa and others, Phys. Rev. X 4, 031044), with r²SCAN+rVV10's static polarisabilities and the far atoms' potentials.", "lab_check_and_known_error": "This kind missed its lab check for levels, sites and ionisation energies, and passed it for the type of doping. The levels were measured by tunnelling in Mo and W dichalcogenides on substrates, while these sheets are free, and are themselves uncertain by 0.1 to 0.35 eV. With spin–orbit shifts added, HSE06's one-electron levels missed 21 measured depths by 0.30 eV on average (14% of the gap, against a mark of 10%), mostly by being shallower, and ordered 87% of clearly different pairs rightly. Its charge transition levels missed 12 by 0.29 eV (15%), the screened hybrid's by 0.27 (14%), and both ordered only 55% rightly. HSE06 had the measured type of doping in 24 of 26 cases, and the site, shape or spin in 10 of 14, some of them measured on thicker crystals, and two hosts' ionisation energies missed by 3% on average. Before doubtful measurements were set aside those were 25 of 29, 10 of 15 and, for three hosts, 6%. No formation energy was checked against a measurement. In r²SCAN+rVV10, and mostly in Mo and W dichalcogenides, a cell about twice as large moved formation energies and levels by 0.02 eV on average (under 1% of the mean energy or gap), though a shallow carrier's can move by 0.2. In that functional VASP repeated 49 formation energies to 0.02 eV on average (0.7% of their mean size), and 99 levels to under 0.01 eV (0.3% of the gap). In 59 cases from across this kind, a search with three times the starts found an HSE06 state that was over 0.1 eV lower (4% of a typical gap) at 10 of 195 charges, by up to 0.85 eV, though at none in a Mo or W dichalcogenide.", "definitions": "A defect counts as named while its guests stay near their sites and no other atom leaves its own by most of a bond. Other defects of the same atoms, such as swaps, weren't searched in full. Charge transition levels are thermodynamic, between the lowest shapes and spins found at each charge, and include the weakly screened energy of charging a sheet in vacuum. Of the band gaps, only the screened hybrid's and G₀W₀'s have that energy too, so a level just beyond another method's edge (a negative depth) can be inside a free sheet's gap. The screened hybrid's depths can be a few tenths of an eV too large, as its gap is mostly wider than G₀W₀'s and lacks spin–orbit coupling. A substrate or a dielectric would narrow the gap, and make donors and acceptors shallower. A carrier spreads over the cell if its mean weight on the outer half of the atoms is over 60% of that on all. A charge that is only such a carrier isn't counted, and a method that doesn't hold a charge has no value for its levels. A defect that is positive at mid-gap acts as a donor, and one that is negative as an acceptor, while a neutral one may still be a deep trap. There two charges are given where a level lies within 0.1 eV, and a neutral defect's spread carrier counts as given up. The screening length is 2π times the in-plane polarisability. One-electron levels are Kohn–Sham eigenvalues above that method's valence band, aligned by the far atoms with no charge correction. They're among the ten bands on either side of the last filled one, less those that spread over the cell. Without spin or spin–orbit coupling each holds two electrons. HSE06's solid reservoirs have r²SCAN+rVV10's cells, which are scaled to its own minimum unless they hold layers, chains or molecules. In a limit that is rich in one of the host's elements, the monolayer sets the other's, and no further compound is considered. A method in which the monolayer is unstable against its elements has no such limits. Heights count from the bent sheet, and nearest atoms are in Å from the defect's middle, with z along the normal. Moments are Hirshfeld's. A small v is a vacancy.", "notes": ["The functionals differ over magnetic metals, and HSE06 suits them least, so formation energies from metallic Fe are less sure, though the levels don't rest on that. In HSE06, r²SCAN+rVV10 and rev-vdW-DF2 that metal has 2.9, 2.6 and 2.1 μB, and a cohesion of 3.3, 4.9 and 5.0 eV an atom.", "Fe_W(+1) is counted, in r²SCAN+rVV10 and the runs that start from it, with a net spin of 1 μB.", "Fe_W(+1) has its Fe 0.16 Å from the site in r²SCAN+rVV10, from which rev-vdW-DF2 starts, against HSE06's 0.00.", "Fe_W(+1) ended with other moments in rev-vdW-DF2 than it started with.", "Fe_W(0) has opposed moments in HSE06, which favours them, so it may be a broken-symmetry stand-in for the true spin state. Its largest moment is 3.5 μB there, and 3.2 in r²SCAN+rVV10.", "Fe_W(-1) has opposed moments in HSE06, which favours them, so it may be a broken-symmetry stand-in for the true spin state. Its largest moment is 3.6 μB there, and 3.3 in r²SCAN+rVV10.", "At the charge +2, HSE06 didn't hold a further hole at the defect.", "In the screened hybrid the charge +1 is stable over less than 0.15 eV, which is within the method's error."], "host_values": {"lattice_constants_Å": {"HSE06": [3.222], "r²SCAN+rVV10": [3.233], "rev-vdW-DF2": [3.237]}, "bonds_in_HSE06_Å": {"W–S": [2.41]}, "band_gap_eV": {"HSE06": 1.87, "screened hybrid": 2.42, "r²SCAN+rVV10": 1.47, "rev-vdW-DF2": 1.45, "r²SCAN+rVV10 with spin–orbit coupling": 1.43}, "valence_band_from_the_vacuum_eV": {"HSE06": -6.02, "screened hybrid": -6.32, "r²SCAN+rVV10": -5.82, "rev-vdW-DF2": -5.87, "r²SCAN+rVV10 with spin–orbit coupling": -5.79}, "static_screening_length_in_r²SCAN+rVV10_Å": 39.2, "formation_energy_eV_per_formula_unit": {"HSE06": -2.7, "r²SCAN+rVV10": -2.51, "rev-vdW-DF2": -2.45}}, "formation_energy_when_neutral_eV": {"from bcc Fe and bcc W": {"HSE06": 3.16, "r²SCAN+rVV10": 3.14, "rev-vdW-DF2": 3.24}, "on the two limits": "They are lower bounds, since a guest's own compounds with the host's elements may form first, which can raise them by several eV.", "W-rich, with Fe from bcc Fe": {"HSE06": 3.16, "r²SCAN+rVV10": 3.14, "rev-vdW-DF2": 3.24}, "S-rich, with Fe from bcc Fe": {"HSE06": 0.46, "r²SCAN+rVV10": 0.64, "rev-vdW-DF2": 0.78}}, "charge_with_the_Fermi_level_at_mid_gap": {"HSE06": "0", "screened hybrid": "0", "r²SCAN+rVV10": "0", "rev-vdW-DF2": "0"}, "charges_stable_within_the_gap": {"HSE06": [0, -1], "screened hybrid": [1, 0, -1]}, "charge_transition_levels": [{"transition": "(+1/0)", "caution": "Some of these results are doubtful; see the notes after them.", "from_the_vacuum_eV": {"HSE06": -6.19, "screened hybrid": -6.22, "r²SCAN+rVV10": -5.87, "rev-vdW-DF2": -5.33, "r²SCAN+rVV10 with spin–orbit coupling": -5.86}, "above_the_valence_band_eV": {"HSE06": -0.16, "screened hybrid": 0.1, "r²SCAN+rVV10": -0.05, "rev-vdW-DF2": 0.54, "r²SCAN+rVV10 with spin–orbit coupling": -0.06}, "below_the_conduction_band_eV": {"HSE06": 2.04, "screened hybrid": 2.32, "r²SCAN+rVV10": 1.52, "rev-vdW-DF2": 0.92, "r²SCAN+rVV10 with spin–orbit coupling": 1.49}, "notes_on_the_results": {"caution": ["At the charge +1, r²SCAN+rVV10 has another shape or spin than HSE06, and rev-vdW-DF2 starts from that."]}}, {"transition": "(0/-1)", "from_the_vacuum_eV": {"HSE06": -4.79, "screened hybrid": -4.78, "r²SCAN+rVV10": -4.77, "rev-vdW-DF2": -4.77, "r²SCAN+rVV10 with spin–orbit coupling": -4.77}, "above_the_valence_band_eV": {"HSE06": 1.24, "screened hybrid": 1.54, "r²SCAN+rVV10": 1.05, "rev-vdW-DF2": 1.1, "r²SCAN+rVV10 with spin–orbit coupling": 1.02}, "below_the_conduction_band_eV": {"HSE06": 0.63, "screened hybrid": 0.88, "r²SCAN+rVV10": 0.42, "rev-vdW-DF2": 0.35, "r²SCAN+rVV10 with spin–orbit coupling": 0.41}}, {"transition": "(-1/-2)", "from_the_vacuum_eV": {"HSE06": -3.81, "screened hybrid": -3.8, "r²SCAN+rVV10": -3.79, "rev-vdW-DF2": -3.74, "r²SCAN+rVV10 with spin–orbit coupling": -3.77}, "above_the_valence_band_eV": {"HSE06": 2.21, "screened hybrid": 2.52, "r²SCAN+rVV10": 2.03, "rev-vdW-DF2": 2.12, "r²SCAN+rVV10 with spin–orbit coupling": 2.02}, "below_the_conduction_band_eV": {"HSE06": -0.34, "screened hybrid": -0.1, "r²SCAN+rVV10": -0.56, "rev-vdW-DF2": -0.67, "r²SCAN+rVV10 with spin–orbit coupling": -0.59}}], "agreement_of_the_methods": "HSE06, r²SCAN+rVV10 and rev-vdW-DF2 agree on the sign of the formation energy from the elements, and span 0.10 eV, or 3% of the largest. HSE06, screened hybrid, r²SCAN+rVV10 and rev-vdW-DF2 agree on its charge at mid-gap. From the vacuum, the 4 functionals' (+1/0) levels span 0.89 eV, or 47% of HSE06's gap. From the vacuum, the 4 functionals' (0/-1) levels span 0.02 eV, or 1% of HSE06's gap. From the vacuum, the 4 functionals' (-1/-2) levels span 0.07 eV, or 4% of HSE06's gap.", "states": [{"charge": 1, "method": "HSE06", "net_spin_μB": 3, "structure": "One Fe lies on a site of W, with 6 S at 2.47 Å and 6 W at 3.28 Å.", "largest_moments_μB": ["Fe 3.58", "W -0.19", "W -0.19", "W -0.19", "W -0.18", "W -0.18", "W -0.18"], "Bader_charges_e": ["Fe +1.19"], "one_electron_levels_in_the_gap_eV": {"HSE06": ["0.83 (×2): up, empty, 61% on W, 35% on S", "1.23: up, empty, 64% on W, 32% on S", "0.38: down, empty, 50% on W, 36% on S, 14% on Fe"], "r²SCAN+rVV10 with spin–orbit coupling": ["0.44: empty", "0.60: empty", "0.67: empty", "0.74: empty", "0.91: empty", "1.15: empty", "1.24: empty"]}, "charge_correction_eV": 0.72, "nearest_atoms": ["Fe 0.00 0.00 0.00", "S 1.68 -0.97 -1.52", "S 1.68 -0.97 1.53", "S 0.00 1.95 -1.52", "S -1.69 -0.97 1.52", "S -1.69 -0.97 -1.52", "S 0.00 1.95 1.52", "W 3.28 -0.04 0.00", "W 1.67 -2.82 0.00", "W 1.60 2.86 0.00", "W -1.68 -2.82 0.00", "W -1.60 2.87 0.00", "W -3.28 -0.05 0.00"], "next_states_found": [{"higher_by_eV": {"HSE06": 0.09}, "net_spin_μB": 1, "structure": "One Fe lies 0.12 Å sideways from a site of W, with 6 S at 2.34 (×4) and 2.55 (×2) Å and 6 W at 3.18 (×2), 3.24 (×2) and 3.36 (×2) Å. Its moments are opposed (a broken-symmetry state), so this isn't a true gap between multiplets."}, {"higher_by_eV": {"HSE06": 0.44}, "net_spin_μB": 1, "structure": "One Fe lies 0.12 Å sideways from a site of W, with 6 S at 2.31 (×2) and 2.35 (×4) Å and 6 W at 3.18 (×2), 3.24 (×2) and 3.37 (×2) Å. Its moments are opposed (a broken-symmetry state), so this isn't a true gap between multiplets."}]}, {"charge": 0, "method": "HSE06", "net_spin_μB": 2, "structure": "One Fe lies on a site of W, with 6 S at 2.46 Å and 6 W at 3.27 Å.", "largest_moments_μB": ["Fe 3.51", "W -0.28", "W -0.28", "W -0.28", "W -0.28", "W -0.28", "W -0.28"], "Bader_charges_e": ["Fe +1.17"], "one_electron_levels_in_the_gap_eV": {"HSE06": ["1.11 (×2): up, empty, 60% on W, 36% on S", "1.48: up, empty, 66% on W, 31% on S", "0.06: down, filled, 51% on W, 38% on S, 11% on Fe"], "r²SCAN+rVV10 with spin–orbit coupling": ["0.05: filled", "0.12 (×2): filled", "0.64: empty", "0.78: empty", "0.99: empty"]}, "nearest_atoms": ["Fe 0.00 0.00 0.00", "S 0.00 1.92 -1.53", "S -1.67 -0.96 1.54", "S 0.00 1.93 1.54", "S 1.67 -0.96 1.54", "S 1.67 -0.96 -1.53", "S -1.67 -0.96 -1.53", "W -1.66 -2.81 0.00", "W -1.60 2.85 0.00", "W 1.67 -2.81 0.00", "W 1.60 2.85 0.00", "W -3.27 -0.04 0.00", "W 3.27 -0.04 0.00"], "next_states_found": [{"higher_by_eV": {"HSE06": 0.28}, "net_spin_μB": 4, "structure": "One Fe lies 0.14 Å sideways from a site of W, with 6 S at 2.42 (×2) and 2.49 (×4) Å and 6 W at 3.17 (×2), 3.25 (×2) and 3.41 (×2) Å."}, {"higher_by_eV": {"HSE06": 0.53}, "net_spin_μB": 2, "structure": "One Fe lies 0.20 Å sideways from a site of W, with 6 S at 2.33 (×4) and 2.58 (×2) Å and 6 W at 3.10, 3.13, 3.21, 3.31, 3.38 and 3.45 Å."}]}, {"charge": -1, "method": "HSE06", "net_spin_μB": 3, "structure": "One Fe lies 0.05 Å sideways from a site of W, with 6 S at 2.46 Å and 6 W at 3.25 (×4) and 3.30 (×2) Å.", "largest_moments_μB": ["Fe 3.56", "W -0.31", "W -0.31", "W -0.21", "W -0.21", "S 0.07", "S 0.07"], "Bader_charges_e": ["Fe +1.19"], "one_electron_levels_in_the_gap_eV": {"HSE06": ["0.00: up, filled, 84% on S, 11% on Fe, 5% on W", "0.62: up, filled, 60% on W, 36% on S", "1.31: up, empty, 58% on W, 38% on S", "1.50: up, empty, 65% on W, 31% on S", "0.03: down, filled, 60% on W, 31% on S, 9% on Fe", "0.32: down, filled, 47% on W, 34% on S, 19% on Fe"], "r²SCAN+rVV10 with spin–orbit coupling": ["0.12: filled", "0.29 (×2): filled", "0.32: filled", "0.61: filled", "0.93: empty", "1.06: empty"]}, "charge_correction_eV": 0.78, "nearest_atoms": ["Fe 0.00 0.00 0.00", "S 1.69 -0.92 1.52", "S 0.05 1.93 1.52", "S 1.69 -0.92 -1.53", "S 0.05 1.93 -1.53", "S -1.66 -0.96 -1.54", "S -1.66 -0.96 1.55", "W -1.64 -2.79 0.00", "W -3.24 -0.02 0.00", "W 1.72 -2.76 0.00", "W -1.53 2.87 0.00", "W 3.30 0.05 0.00", "W 1.69 2.84 0.00"], "next_states_found": [{"higher_by_eV": {"HSE06": 0.27}, "net_spin_μB": 5, "structure": "One Fe lies 0.10 Å sideways from a site of W, with 6 S at 2.42 (×2), 2.48 (×2) and 2.50 (×2) Å and 6 W at 3.17, 3.22, 3.24, 3.29 and 3.38 (×2) Å."}]}, {"charge": -2, "method": "HSE06", "net_spin_μB": 4, "structure": "One Fe lies on a site of W, with 6 S at 2.44 (×2) and 2.47 (×4) Å and 6 W at 3.24 (×2), 3.27 (×2) and 3.29 (×2) Å.", "largest_moments_μB": ["Fe 3.64", "W -0.23", "W -0.23", "S 0.12", "S 0.12", "W 0.11", "W 0.11"], "Bader_charges_e": ["Fe +1.23"], "one_electron_levels_in_the_gap_eV": {"HSE06": ["0.09: up, filled, 83% on S, 12% on Fe, 5% on W", "0.18: up, filled, 84% on S, 12% on Fe, 5% on W", "0.79: up, filled, 58% on W, 38% on S", "0.90: up, filled, 59% on W, 36% on S", "1.54: up, empty, 63% on W, 33% on S", "0.18: down, filled, 56% on W, 32% on S, 12% on Fe", "0.27: down, filled, 58% on W, 30% on S, 12% on Fe", "0.58: down, filled, 45% on W, 33% on S, 22% on Fe"], "r²SCAN+rVV10 with spin–orbit coupling": ["0.06: filled", "0.32: filled", "0.47: filled", "0.52 (×2): filled", "0.79: filled", "0.93: filled", "1.14: empty"]}, "charge_correction_eV": 3.08, "nearest_atoms": ["Fe 0.00 0.00 0.00", "S 1.65 -0.96 -1.53", "S 1.65 -0.95 1.53", "S 0.03 1.93 1.53", "S -1.66 -0.99 -1.53", "S 0.03 1.93 -1.53", "S -1.66 -1.00 1.53", "W -1.56 2.84 0.00", "W -3.24 -0.07 0.00", "W 1.64 -2.83 0.00", "W 3.27 -0.01 0.00", "W 1.66 2.84 0.00", "W -1.63 -2.86 0.00"], "next_states_found": [{"higher_by_eV": {"HSE06": 0.27}, "net_spin_μB": 6, "structure": "One Fe lies on a site of W, with 6 S at 2.45 (×2) and 2.47 (×4) Å and 6 W at 3.27 (×3) and 3.30 (×3) Å."}]}], "lowest_neutral_shapes_of_the_search": [{"method": "r²SCAN+rVV10, roughly, in the small cell", "above_the_lowest_eV": 0.0, "net_spin_μB": 2, "structure": "One Fe lies on a site of W, with 6 S at 2.46 Å and 6 W at 3.25 Å."}, {"method": "r²SCAN+rVV10, roughly, in the small cell", "above_the_lowest_eV": 0.5, "net_spin_μB": 0, "structure": "One Fe lies 0.27 Å sideways from a site of W, with 6 S at 2.25 (×2) and 2.33 (×4) Å and 6 W at 3.04 (×2), 3.20, 3.22 and 3.52 (×2) Å."}, {"method": "r²SCAN+rVV10, roughly, in the small cell", "above_the_lowest_eV": 0.55, "net_spin_μB": 4, "structure": "One Fe lies 0.22 Å sideways from a site of W, with 6 S at 2.28 (×2), 2.34 (×2) and 2.60 (×2) Å and 6 W at 3.08, 3.13, 3.17, 3.36, 3.41 and 3.52 Å."}, {"method": "r²SCAN+rVV10, roughly, in the small cell", "above_the_lowest_eV": 0.62, "net_spin_μB": 0, "structure": "One Fe lies 0.25 Å along the normal and 0.28 Å sideways from a site of W, with 5 S at 2.22 (×2) and 2.31 (×3) Å and 6 W at 3.02 (×2), 3.23 (×2) and 3.52 (×2) Å. From it, that site's other neighbours are 1 S at 3.18 Å."}], "run_times": ["r²SCAN+rVV10 single point in our DFT code (48 atoms): 14 s on 4 vCPUs (AMD EPYC).", "r²SCAN+rVV10 rough relaxations of the search, up to eight in turn, in our DFT code, 19 runs (48 atoms): 50 to 1,197 s each on 4 vCPUs (AMD EPYC 9755).", "relaxations with a learned potential, and not DFT (48 atoms): 2 s on one shared H100.", "r²SCAN+rVV10 single point in our DFT code, 6 runs (108 atoms): 74 to 166 s each on 16 vCPUs (AMD EPYC 9755, Intel Xeon).", "r²SCAN+rVV10 relaxation in our DFT code, 13 runs (108 atoms): 90 to 234 s each on 16 vCPUs (AMD EPYC 9755, Intel Xeon 6975P-C).", "HSE06 single point in our DFT code (108 atoms): 12 s on one H200.", "HSE06 relaxation in our DFT code, 18 runs (108 atoms): 12 to 36 s each on one H100.", "HSE06 search for a lower electronic state in our DFT code, 4 runs (108 atoms): 39 to 56 s each on one H100.", "r²SCAN+rVV10 search for a lower electronic state in our DFT code, 4 runs (108 atoms): 371 to 506 s each on 16 vCPUs (AMD EPYC 9755, Intel Xeon 6975P-C).", "screened hybrid single point in our DFT code (108 atoms): 886 s on 16 vCPUs (AMD EPYC 9755).", "screened hybrid single point with a search for a lower electronic state in our DFT code, 4 runs (108 atoms): 95 to 113 s each on one H100.", "rev-vdW-DF2 single point in our DFT code (108 atoms): 20 s on 16 vCPUs (AMD EPYC).", "rev-vdW-DF2 relaxation with a search for a lower electronic state in our DFT code, 4 runs (108 atoms): 212 to 360 s each on 16 vCPUs (AMD EPYC 9755, Intel Xeon 6975P-C).", "r²SCAN+rVV10 spin–orbit single point in our DFT code (108 atoms): 17 s on one H100.", "r²SCAN+rVV10 spin–orbit single point with a search for a lower electronic state in our DFT code, 4 runs (108 atoms): 33 to 74 s each on one H100."]}